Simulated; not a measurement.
{"material": "amorphous Ba₃₇Zr₃₂La₃₁ oxide", "family": "optical oxide films and glasses", "design": {"base": "La", "second": "Zr", "second_percent": 32, "third": "Ba", "third_percent": 37, "fourth": null, "fourth_percent": 0}, "nominal_atomic_percent": {"Ba": 14.95, "La": 12.53, "O": 59.6, "Zr": 12.93}, "method": "One cell of this glass, which learned potentials quenched from the melt and DFT then relaxed. One cell's values scatter about the glass's. Springs kept the hot anions from pairing. So fast a quench leaves more disorder than a real glass has, and the composition may really crystallise or unmix. VASP then calculated the cells in r²SCAN+rVV10 at one k-point, without spin. A learned potential proposes how the ions follow a strain or a field, and directions in which it slides are pinned. That can leave one cell's modulus a fifth too high. The moduli are Voigt's averages, an upper bound. Neighbours are counted within 1.32 times the cation's usual distance to its three nearest anions, and their means are over the cations. The mean bond length averages each kind of bond's median. The formation energy is from the elements' crystals and molecules, with no correction. The electrons' responses are plain r²SCAN's. The spectrum is of independent electrons on a finer mesh, with the empty bands raised by HSE06's shift. Tauc's line is fitted where α is 30,000 to 200,000 per cm, and no gap is given where it ends well below the cells' lowest transitions. The index is at 633 nm, from ε∞ in a finite field, with that spectrum's dispersion.", "check_against_measurements": {"summary": "Against measurements on dense films and bulk glasses of oxides and oxynitrides, this method's mean error, and its root-mean-square error in a change, were: density 1% low and 5% (45 cases); Young's modulus 18% low and 21% (29 cases); index 1% high and 3% (34 cases); dielectric constant κ 3% low and 37% (76 cases); Tauc gap 13% low and 23% (31 cases, and 1 with no value). Over amorphous materials of all sorts, they were 1% high and 2% for 50 bond lengths, and 1% high and 13% for 53 coordination numbers. No formation energy or thermal conductivity was compared.", "properties": {"density": {"bar": "met", "least_change_taken_as_resolved": "12%"}, "Young's modulus": {"bar": "missed, with an error in a change of 21% (23% among films), against a bar of 11% and 64% for predicting no change", "least_change_taken_as_resolved": "26%"}, "refractive index": {"bar": "missed, with an error in a change of 4.1% among films, against a bar of 3.5% and 19% for predicting no change", "least_change_taken_as_resolved": "7%"}, "dielectric constant κ": {"bar": "missed, with an error in a change of 37% (45% among films), against a bar of 15% and 90% for predicting no change", "least_change_taken_as_resolved": "57%"}, "Tauc gap": {"bar": "missed, with an error in a change of 23%, against a bar of 9% and 39% for predicting no change", "least_change_taken_as_resolved": "26%"}, "mean bond length": {"bar": "missed, with an error in a change of 2.7% among films, against a bar of 2% and 22% for predicting no change", "least_change_taken_as_resolved": "4%"}, "mean coordination number": {"bar": "missed, with an error in a change of 13% (15% among films), against a bar of 10% and 69% for predicting no change", "least_change_taken_as_resolved": "17%"}}}, "known_limit": "In the comparison with measurements, five of nine films with much La or Zr had a calculated κ of 1.6 to 1.8 times the measured one, though two of LaLuO₃ had a third too little. So a rise in κ that comes from adding either may not be real.", "atoms_in_the_cell": {"Ba": 15, "La": 14, "O": 62, "Zr": 13}, "density_g_per_cm3": 5.56, "youngs_modulus_gpa": 61.187, "mean_coordination": 6.238, "mean_bond_length_angstrom": 2.472, "formation_energy_ev_per_atom": -3.468, "bulk_modulus_gpa": 61.547, "shear_modulus_gpa": 22.928, "failures": [], "structure_from_the_learned_potential": {"cubic_cell_side_angstrom": 12.37, "positions_angstrom": {"Ba": [[5.936, 7.88, 11.833], [1.434, 6.55, 2.886], [4.398, 9.879, 2.012], [9.892, 1.388, 3.49], [10.831, 9.655, 3.948], [0.398, 7.167, 6.625], [9.384, 4.435, 6.853], [10.635, 7.696, 0.536], [0.304, 3.106, 6.338], [1.906, 6.503, 11.292], [6.5, 1.068, 1.763], [2.882, 1.469, 3.561], [9.371, 0.339, 7.678], [0.204, 2.372, 9.991], [12.084, 10.407, 9.609]], "La": [[10.406, 5.728, 9.785], [6.145, 10.775, 8.36], [10.829, 3.72, 0.535], [7.175, 10.977, 4.568], [6.809, 4.032, 4.152], [8.009, 1.199, 10.977], [4.43, 3.399, 12.312], [8.599, 8.19, 7.33], [2.647, 10.423, 5.089], [7.639, 7.625, 3.818], [3.004, 0.448, 7.611], [1.159, 10.573, 0.883], [5.627, 6.597, 8.48], [2.984, 9.06, 8.695]], "O": [[5.141, 1.694, 7.859], [6.933, 12.151, 6.632], [8.762, 0.155, 0.722], [9.726, 11.495, 10.651], [5.69, 3.629, 2.187], [10.727, 12.35, 5.516], [0.819, 8.373, 0.893], [9.068, 5.357, 12.064], [4.008, 11.226, 9.098], [4.585, 3.038, 5.113], [3.142, 4.769, 1.514], [10.837, 3.67, 4.686], [8.651, 10.377, 8.319], [11.377, 4.054, 8.435], [10.367, 1.888, 11.3], [11.942, 5.019, 11.263], [7.565, 5.164, 8.69], [5.728, 5.399, 0.116], [11.461, 1.505, 1.437], [9.007, 11.358, 3.359], [3.679, 6.593, 6.881], [8.628, 5.661, 4.656], [1.04, 8.092, 9.168], [0.352, 9.998, 5.528], [6.996, 1.426, 4.224], [1.755, 10.9, 7.504], [6.509, 7.318, 6.404], [10.846, 10.676, 1.138], [4.368, 1.059, 0.258], [6.913, 5.981, 2.363], [7.115, 3.092, 6.43], [12.044, 0.373, 8.112], [5.726, 8.997, 4.153], [4.137, 7.54, 10.011], [4.27, 0.116, 5.408], [8.957, 3.968, 2.315], [0.223, 11.948, 11.582], [2.879, 8.267, 4.479], [10.349, 6.789, 7.635], [1.423, 0.711, 5.557], [4.767, 5.803, 4.35], [10.144, 8.377, 10.296], [3.043, 1.319, 9.882], [8.012, 9.476, 12.174], [8.621, 9.249, 5.33], [4.415, 9.401, 6.762], [2.609, 3.108, 7.413], [1.848, 4.873, 5.288], [4.876, 4.446, 7.879], [2.333, 11.275, 2.884], [7.035, 8.639, 9.393], [3.282, 10.727, 11.957], [6.188, 11.923, 10.526], [11.444, 6.827, 4.386], [8.275, 2.244, 8.951], [11.495, 5.426, 1.956], [4.25, 7.485, 1.463], [7.265, 2.841, 0.034], [6.695, 10.861, 2.142], [9.026, 8.639, 2.307], [5.533, 3.058, 10.147], [2.845, 4.158, 10.552]], "Zr": [[3.735, 3.169, 9.125], [7.567, 4.643, 0.824], [4.636, 7.784, 5.449], [8.624, 10.567, 1.486], [10.408, 5.27, 3.66], [8.746, 9.733, 10.338], [4.173, 12.215, 10.991], [5.812, 1.423, 5.928], [6.702, 3.336, 8.459], [4.784, 5.734, 2.14], [10.834, 0.17, 0.056], [0.069, 11.87, 6.337], [3.619, 4.614, 6.056]]}}, "structure_relaxed_by_dft": {"cubic_cell_side_angstrom": 12.268, "positions_angstrom": {"Ba": [[7.081, 6.903, 11.169], [1.351, 6.543, 2.995], [4.813, 9.475, 0.828], [9.731, 1.427, 3.442], [10.691, 9.369, 4.139], [0.668, 7.427, 6.555], [9.536, 4.469, 7.133], [10.562, 7.624, 0.613], [0.259, 2.868, 6.194], [2.271, 6.321, 11.808], [6.267, 0.857, 1.901], [2.95, 2.344, 3.306], [9.46, 0.339, 7.716], [0.399, 2.478, 10.029], [11.76, 10.337, 9.195]], "La": [[11.436, 6.233, 9.577], [5.858, 10.607, 8.012], [10.666, 3.729, 0.506], [7.06, 10.975, 4.591], [6.792, 4.069, 4.37], [7.782, 1.213, 10.886], [4.48, 3.254, 12.218], [8.518, 8.002, 7.327], [3.021, 10.619, 4.25], [7.258, 7.693, 3.904], [2.898, 0.632, 7.311], [0.983, 10.534, 1.108], [5.262, 6.736, 8.351], [2.847, 9.079, 9.42]], "O": [[5.093, 1.769, 7.884], [7.175, 12.133, 6.775], [8.555, 0.101, 0.743], [9.45, 11.563, 10.496], [5.514, 3.485, 2.388], [10.848, 0.535, 5.545], [0.77, 8.321, 1.006], [8.768, 5.309, 0.045], [3.716, 11.213, 8.707], [4.653, 2.946, 5.2], [3.036, 4.502, 1.576], [10.611, 3.745, 4.846], [9.118, 10.109, 8.236], [11.745, 4.211, 8.364], [10.192, 1.914, 11.179], [12.057, 4.876, 11.374], [7.372, 5.45, 8.755], [5.614, 5.297, 0.306], [11.304, 1.52, 1.364], [8.977, 11.221, 3.407], [3.244, 6.345, 6.814], [8.516, 5.885, 4.828], [0.829, 7.891, 9.373], [0.6, 10.807, 3.823], [7.017, 1.399, 4.293], [12.214, 9.95, 6.601], [6.233, 7.196, 6.272], [10.648, 10.516, 1.042], [4.458, 0.919, 0.047], [6.695, 5.886, 2.582], [7.193, 3.142, 6.5], [0.551, 0.318, 7.658], [5.232, 9.18, 4.445], [4.182, 7.562, 10.316], [4.668, 12.088, 5.654], [8.719, 3.893, 2.648], [0.101, 11.816, 11.438], [2.48, 8.327, 4.783], [10.424, 6.823, 7.601], [1.882, 0.572, 5.182], [4.485, 5.811, 4.388], [9.832, 8.251, 10.35], [2.978, 1.406, 9.761], [7.756, 9.375, 12.091], [8.325, 9.182, 5.391], [4.251, 8.804, 7.393], [2.546, 3.154, 7.394], [1.98, 4.206, 4.778], [4.871, 4.472, 7.798], [3.118, 10.964, 2.133], [6.957, 8.731, 9.152], [3.132, 10.526, 11.318], [6.053, 11.693, 10.156], [11.46, 6.776, 4.49], [8.273, 2.381, 8.942], [11.247, 5.403, 2.054], [3.813, 7.289, 1.682], [7.068, 2.697, 0.241], [6.635, 10.554, 2.274], [8.923, 8.466, 2.411], [5.594, 3.095, 10.113], [2.934, 4.146, 10.545]], "Zr": [[3.771, 3.196, 9.042], [7.392, 4.428, 1.182], [4.267, 7.744, 5.529], [8.56, 10.394, 1.544], [10.23, 5.339, 3.806], [8.542, 9.757, 10.222], [4.081, 12.146, 10.628], [5.955, 1.403, 6.061], [6.732, 3.551, 8.473], [4.618, 5.615, 2.236], [10.643, 0.187, 12.248], [0.197, 11.722, 5.696], [3.512, 4.487, 5.995]]}}, "run_times": ["melt and quench on the learned potential PET-MAD-S 1.6, 6 runs (99 to 104 atoms): 5,095 to 9,331 s each on 4 vCPUs (AMD EPYC, Intel Xeon).", "r²SCAN+rVV10 relaxation in VASP, 6 runs (99 to 104 atoms): 839 to 8,666 s each on 16 vCPUs (AMD EPYC, Intel Xeon).", "r²SCAN response to a field in VASP, 4 runs (99 to 104 atoms): 3,182 to 5,415 s each on 16 vCPUs (AMD EPYC).", "r²SCAN+rVV10 force constants in VASP, 4 runs (99 to 104 atoms): 870 to 1,651 s each on 16 vCPUs (AMD EPYC, Intel Xeon).", "r²SCAN+rVV10 elastic constants in VASP, 6 runs (99 to 104 atoms): 1,480 to 3,115 s each on 16 vCPUs (AMD EPYC, Intel Xeon).", "HSE06 levels in VASP, 4 runs (99 to 104 atoms): 374 to 704 s each on 16 vCPUs (AMD EPYC, Intel Xeon).", "r²SCAN optical spectrum in VASP, 4 runs (99 to 104 atoms): 1,336 to 2,542 s each on 16 vCPUs (AMD EPYC, Intel Xeon)."]}